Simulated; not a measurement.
{"material": "TiAl₂ on InAlAs₂(110)", "family": "metallic compounds on III–V and II–VI semiconductors", "design": {"semiconductor": "InAlAs2", "face": "(110)", "contact": "TiAl2"}, "name": "TiAl₂ on InAlAs₂(110)", "semiconductor": "InAlAs2", "semiconductor_face": "(110)", "contact": "TiAl2", "contact_structure": "relaxed from COD 1528043", "contact_space_group": "Cmmm", "spin": "none, so any magnetic order is left out", "terminating_element": null, "segregated_element": null, "method": "Periodic cells of alternating semiconductor and contact, each with two interfaces and its own orientation of the contact, which takes the strain. The learned potential PET-MAD chose each cell's endings and arrangement. Our DFT code then relaxed all but the semiconductor's middle in r²SCAN (PAW, 480 eV). A barrier joins r²SCAN's Fermi level to the bulk's HSE06 band edges through the electrostatic potential in that middle, with spin–orbit coupling in the valence edge. It and the interface energy are means of the cell's two interfaces. The interface energy is against the bulk semiconductor and the strained contact, whose strain energy is the learned potential's, at the chemical potentials given, which are in the middle of any range that is left free, and against the pure element for any added atoms. That with no reservoir has each cell at the potentials that favour it least, of those that the two crystals allow with the difference between the two mixed elements held as given. A relaxation has settled once its forces are under 0.12 eV/Å and the next step promises under 0.03 eV, or once they are under 0.35 eV/Å and two steps have gained under 0.03 eV.", "check_against_measurements": {"summary": "This method failed its comparison with measurements on such contacts. Against 47 published barriers of cleanly laid contacts on III–V crystals, nearly all pure metals and two on an antimony-covered face, it was 0.30 eV off (root mean square), and 0.19 eV too low on average. The difference between two contacts on one crystal was 0.22 eV off, which is worse than the 0.17 eV of predicting none, though the difference between two semiconductors under one metal did beat that. These compounds, the ordered alloys and interface energies are unchecked. So these values are this method's, and aren't known to be a real contact's.", "properties": {}}, "notes": ["arsenic's chemical potential is against its layers as r²SCAN relaxed them, which lie much further apart than in grey arsenic", "every interface is clean and at 0 K; the search lets the outer 3 to 4 Å of each crystal mix, which for a reactive metal can take up most or all of the contact, as that may be only 11 Å thick", "the search is short and can miss the lowest arrangement, and the barriers have no image lowering or band bending", "the k-mesh is shifted to leave out the zone's centre, so states at a band's very edge aren't sampled; a negative barrier means that the Fermi level lies in the band, and its size is rough", "VASP supplied the band edges' small steps from the k-mesh to the true extrema, and the spin–orbit shift", "the two mixed elements' chemical potentials differ as the energies of formation of InAs and AlAs do, or as nearly as the contact allows", "InAlAs₂ is an ordered crystal, which stands for the alloy with equal parts"], "caution": "Some of these results are doubtful; see the notes after them.", "electron_barrier_eV": 0.39, "hole_barrier_eV": 0.97, "hse06_band_gap_eV": 1.36, "interface_energy_J_per_m2": 0.78, "interface_energy_with_no_reservoir_J_per_m2": 0.94, "values_are": "means over the cells", "cells_without_a_result": 0, "barrier_standard_error_eV": 0.07, "barrier_standard_error_is": "from the difference between a cell's two interfaces", "chemical_potentials_against_the_elements_eV": {"In": -0.12, "Al": -0.59, "As": -0.63, "Ti": -0.23}, "cells": [{"contact_face": "(001)", "contact_strains_percent": [6.2, -2.2], "area_angstrom2": 98.1, "formula": "Al73As52In29Ti34", "electron_barrier_eV": 0.29, "hole_barrier_eV": 1.07, "interface_energy_J_per_m2": 0.63, "rough_electron_barriers_at_the_semiconductors_upper_and_lower_faces_from_the_field_in_its_middle_eV": [0.03, 0.56], "k_mesh": [4, 2, 1], "largest_force_eV_per_angstrom": 0.072, "relaxation_settled": true, "thickest_mixed_layer_angstrom": 0.3, "contact_atoms": 83, "contact_atoms_over_3.6_angstrom_from_the_semiconductors": 52, "structure_from_the_learned_potential": {"lattice_angstrom": [[8.311, 0.0, 0.0], [0.0, 11.803, 0.0], [-4.12, 0.064, 41.188]], "species": ["Al", "Al", "Al", "Al", "Al", "Al", "Al", "Al", "Al", "Al", "Al", "Al", "Al", "Ti", "In", "Ti", "Ti", "Ti", "Ti", "Ti", "Ti", "Ti", "Ti", "In", "As", "As", "As", "As", "In", "In", "In", "As", "Al", "Al", "As", "Al", "Al", "As", "As", "In", "As", "As", "As", "As", "In", "In", "In", "Al", "Al", "Al", "Al", "As", "As", "As", "As", "As", "As", "As", "As", "In", "In", "In", "In", "Al", "As", "Al", "As", "Al", "As", "Al", "As", "As", "As", "As", "As", "In", "In", "In", "In", "Al", "As", "Al", "As", "Al", "As", "Al", "As", "As", "As", "As", "As", "In", "In", "In", "In", "Al", "As", "Al", "As", "Al", "As", "Al", "As", "As", "As", "As", "As", "In", "In", "In", "In", "As", "As", "Al", "Al", "Al", "Al", "As", "As", "In", "In", "In", "In", "Ti", "As", "As", "As", "As", "Ti", "Ti", "Ti", "Ti", "Al", "Al", "Ti", "Al", "Ti", "Al", "Ti", "Ti", "Al", "Al", "Al", "Al", "Al", "Al", "Al", "Al", "Al", "Al", "Al", "Al", "Ti", "Ti", "Ti", "Ti", "Ti", "Ti", "Ti", "Ti", "Al", "Al", "Al", "Al", "Al", "Al", "Al", "Al", "Al", "Al", "Al", "Al", "Al", "Al", "Al", "Al", "Ti", "Ti", "Ti", "Ti", "Ti", "Ti", "Ti", "Ti", "Al", "Al", "Al", "Al"], "cartesian_positions_angstrom": [[4.091, 8.012, -17.681], [6.19, 5.95, -17.671], [4.098, 4.232, -17.63], [6.195, 10.087, -17.643], [8.28, 8.025, -17.649], [4.102, 11.804, -17.617], [2.026, 6.01, -17.601], [2.022, 10.044, -17.575], [8.277, 4.124, -17.563], [8.276, 11.926, -17.545], [6.333, 2.118, -17.537], [1.897, 2.113, -17.519], [6.177, 7.964, -15.863], [8.229, 6.145, -15.713], [4.109, 2.106, -15.681], [4.172, 9.776, -15.666], [4.132, 6.222, -15.664], [8.196, 9.868, -15.665], [6.141, 4.127, -15.6], [2.087, 4.166, -15.581], [6.154, 0.15, -15.563], [2.093, 11.895, -15.534], [8.275, 2.16, -15.445], [2.011, 8.023, -14.857], [8.304, 11.715, -13.864], [4.129, 11.403, -13.774], [8.272, 4.511, -13.766], [4.133, 4.564, -13.678], [2.076, 2.367, -13.399], [6.164, 2.381, -13.394], [7.13, 8.68, -13.406], [2.032, 7.301, -11.807], [4.064, 5.936, -11.562], [0.081, 5.805, -11.504], [6.272, 7.146, -11.472], [8.305, 11.899, -11.327], [4.149, 11.806, -11.316], [6.198, 1.35, -11.08], [2.104, 1.352, -11.075], [2.058, 8.692, -9.55], [0.019, 10.369, -9.402], [4.162, 4.687, -9.378], [4.134, 10.322, -9.372], [0.024, 4.609, -9.333], [6.249, 8.777, -9.378], [6.219, 3.099, -9.173], [2.118, 3.084, -9.154], [4.155, 11.744, -7.302], [0.008, 11.756, -7.307], [0.016, 5.936, -7.246], [4.143, 5.945, -7.25], [2.075, 7.283, -7.308], [6.232, 1.314, -7.256], [6.239, 7.247, -7.257], [2.09, 1.311, -7.241], [8.311, 10.455, -5.194], [8.311, 4.554, -5.194], [4.156, 10.455, -5.194], [4.156, 4.554, -5.194], [6.233, 8.852, -5.194], [6.233, 2.951, -5.194], [2.078, 8.852, -5.194], [2.078, 2.951, -5.194], [8.311, 0.0, -3.117], [6.233, 7.249, -3.117], [8.311, 5.901, -3.117], [6.233, 1.348, -3.117], [4.156, 0.0, -3.117], [2.078, 7.249, -3.117], [4.156, 5.901, -3.117], [2.078, 1.348, -3.117], [8.311, 10.455, -1.039], [8.311, 4.554, -1.039], [4.156, 10.455, -1.039], [4.156, 4.554, -1.039], [6.233, 8.852, -1.039], [6.233, 2.951, -1.039], [2.078, 8.852, -1.039], [2.078, 2.951, -1.039], [8.311, 0.0, 1.039], [6.233, 7.249, 1.039], [8.311, 5.901, 1.039], [6.233, 1.348, 1.039], [4.156, 0.0, 1.039], [2.078, 7.249, 1.039], [4.156, 5.901, 1.039], [2.078, 1.348, 1.039], [8.311, 10.455, 3.117], [8.311, 4.554, 3.117], [4.156, 10.455, 3.117], [4.156, 4.554, 3.117], [6.233, 8.852, 3.117], [6.233, 2.951, 3.117], [2.078, 8.852, 3.117], [2.078, 2.951, 3.117], [8.311, 0.0, 5.194], [6.233, 7.249, 5.194], [8.311, 5.901, 5.194], [6.233, 1.348, 5.194], [4.156, 0.0, 5.194], [2.078, 7.249, 5.194], [4.156, 5.901, 5.194], [2.078, 1.348, 5.194], [-0.004, 4.611, 7.303], [8.285, 10.413, 7.312], [4.155, 4.61, 7.302], [4.178, 10.413, 7.313], [6.23, 3.05, 7.158], [2.074, 3.047, 7.17], [2.075, 8.878, 7.229], [6.231, 8.779, 7.313], [6.228, 1.326, 9.082], [2.072, 1.333, 9.104], [8.305, 11.824, 9.341], [4.15, 11.826, 9.342], [8.265, 5.835, 9.445], [4.2, 5.834, 9.444], [2.08, 7.338, 9.446], [6.232, 7.328, 9.545], [6.23, 2.216, 11.458], [2.074, 2.263, 11.47], [4.294, 8.272, 11.498], [8.139, 8.276, 11.498], [2.066, 6.111, 11.597], [8.261, 4.58, 11.729], [4.188, 4.59, 11.728], [8.297, 11.513, 11.852], [4.148, 11.52, 11.854], [6.223, 4.095, 13.55], [2.07, 12.049, 13.613], [2.067, 4.056, 13.61], [6.228, 12.058, 13.632], [4.153, 2.143, 13.689], [2.068, 8.109, 13.692], [0.044, 6.278, 13.699], [8.297, 2.142, 13.69], [4.093, 6.28, 13.704], [6.223, 8.096, 13.755], [4.169, 9.917, 13.786], [8.276, 9.917, 13.788], [6.223, 6.022, 15.605], [6.224, 2.19, 15.599], [2.069, 2.179, 15.607], [8.3, 4.242, 15.617], [4.145, 4.242, 15.618], [4.144, 11.935, 15.657], [-0.009, 11.935, 15.657], [2.067, 6.021, 15.661], [2.068, 10.144, 15.67], [6.223, 10.146, 15.685], [4.125, 8.068, 15.709], [0.01, 8.065, 15.707], [2.068, 4.016, 17.624], [6.224, 4.021, 17.61], [4.143, 9.939, 17.634], [-0.007, 9.939, 17.631], [2.069, 0.356, 17.639], [6.224, 0.359, 17.638], [4.151, 6.211, 17.639], [-0.014, 6.211, 17.638], [4.147, 2.192, 17.605], [-0.012, 2.192, 17.603], [6.222, 8.073, 17.653], [2.069, 8.073, 17.671], [2.06, 2.186, 19.614], [6.231, 2.189, 19.616], [4.15, 8.083, 19.62], [-0.014, 8.085, 19.602], [2.07, 10.151, 19.613], [6.22, 10.152, 19.61], [4.147, 4.224, 19.614], [8.299, 4.224, 19.612], [2.071, 6.013, 19.618], [6.219, 6.013, 19.611], [4.147, 11.944, 19.613], [8.3, 11.943, 19.611], [2.055, 4.004, 21.591], [6.238, 4.014, 21.602], [4.157, 9.965, 21.606], [-0.019, 9.933, 21.572], [2.058, 0.352, 21.589], [6.237, 0.343, 21.598], [4.163, 6.206, 21.599], [-0.023, 6.236, 21.56], [4.15, 2.181, 21.613], [-0.013, 2.18, 21.653], [6.215, 8.09, 21.573], [2.077, 8.089, 21.576]]}, "structure_relaxed_in_r2scan": {"lattice_angstrom": [[8.311, 0.0, 0.0], [0.0, 11.803, 0.0], [-4.123, 0.062, 41.162]], "species": ["Al", "Al", "Al", "Al", "Al", "Al", "Al", "Al", "Al", "Al", "Al", "Al", "Al", "Ti", "In", "Ti", "Ti", "Ti", "Ti", "Ti", "Ti", "Ti", "Ti", "In", "As", "As", "As", "As", "In", "In", "In", "As", "Al", "Al", "As", "Al", "Al", "As", "As", "In", "As", "As", "As", "As", "In", "In", "In", "Al", "Al", "Al", "Al", "As", "As", "As", "As", "As", "As", "As", "As", "In", "In", "In", "In", "Al", "As", "Al", "As", "Al", "As", "Al", "As", "As", "As", "As", "As", "In", "In", "In", "In", "Al", "As", "Al", "As", "Al", "As", "Al", "As", "As", "As", "As", "As", "In", "In", "In", "In", "Al", "As", "Al", "As", "Al", "As", "Al", "As", "As", "As", "As", "As", "In", "In", "In", "In", "As", "As", "Al", "Al", "Al", "Al", "As", "As", "In", "In", "In", "In", "Ti", "As", "As", "As", "As", "Ti", "Ti", "Ti", "Ti", "Al", "Al", "Ti", "Al", "Ti", "Al", "Ti", "Ti", "Al", "Al", "Al", "Al", "Al", "Al", "Al", "Al", "Al", "Al", "Al", "Al", "Ti", "Ti", "Ti", "Ti", "Ti", "Ti", "Ti", "Ti", "Al", "Al", "Al", "Al", "Al", "Al", "Al", "Al", "Al", "Al", "Al", "Al", "Al", "Al", "Al", "Al", "Ti", "Ti", "Ti", "Ti", "Ti", "Ti", "Ti", "Ti", "Al", "Al", "Al", "Al"], "cartesian_positions_angstrom": [[4.083, 8.013, -17.655], [6.187, 5.963, -17.668], [4.1, 4.225, -17.643], [6.195, 10.07, -17.642], [8.285, 8.023, -17.626], [4.104, 11.803, -17.619], [2.027, 6.023, -17.593], [2.021, 10.028, -17.557], [8.277, 4.104, -17.562], [8.281, 11.931, -17.54], [6.366, 2.118, -17.53], [1.869, 2.118, -17.513], [6.168, 7.952, -15.855], [8.222, 6.136, -15.71], [4.11, 2.101, -15.709], [4.175, 9.785, -15.667], [4.137, 6.203, -15.672], [8.19, 9.86, -15.677], [6.125, 4.11, -15.601], [2.107, 4.15, -15.583], [6.152, 0.174, -15.558], [2.087, 11.94, -15.535], [8.273, 2.164, -15.429], [2.017, 8.007, -14.955], [8.308, 11.685, -13.873], [4.144, 11.394, -13.778], [8.275, 4.512, -13.762], [4.135, 4.578, -13.668], [2.083, 2.414, -13.399], [6.166, 2.408, -13.396], [7.157, 8.675, -13.418], [2.03, 7.328, -11.796], [4.062, 5.964, -11.574], [0.088, 5.826, -11.512], [6.274, 7.163, -11.472], [8.303, 11.909, -11.361], [4.148, 11.816, -11.332], [6.198, 1.347, -11.084], [2.098, 1.35, -11.088], [2.055, 8.687, -9.548], [0.028, 10.381, -9.4], [4.161, 4.688, -9.38], [4.126, 10.325, -9.367], [0.017, 4.606, -9.335], [6.256, 8.793, -9.395], [6.215, 3.096, -9.183], [2.116, 3.085, -9.173], [4.154, 11.752, -7.312], [0.005, 11.771, -7.316], [0.013, 5.939, -7.26], [4.145, 5.948, -7.263], [2.074, 7.287, -7.294], [6.228, 1.323, -7.246], [6.239, 7.26, -7.261], [2.088, 1.322, -7.238], [8.311, 10.455, -5.194], [8.311, 4.554, -5.194], [4.156, 10.455, -5.194], [4.156, 4.554, -5.194], [6.233, 8.852, -5.194], [6.233, 2.951, -5.194], [2.078, 8.852, -5.194], [2.078, 2.951, -5.194], [8.311, 0.0, -3.117], [6.233, 7.249, -3.117], [8.311, 5.901, -3.117], [6.233, 1.348, -3.117], [4.156, 0.0, -3.117], [2.078, 7.249, -3.117], [4.156, 5.901, -3.117], [2.078, 1.348, -3.117], [8.311, 10.455, -1.039], [8.311, 4.554, -1.039], [4.156, 10.455, -1.039], [4.156, 4.554, -1.039], [6.233, 8.852, -1.039], [6.233, 2.951, -1.039], [2.078, 8.852, -1.039], [2.078, 2.951, -1.039], [8.311, 0.0, 1.039], [6.233, 7.249, 1.039], [8.311, 5.901, 1.039], [6.233, 1.348, 1.039], [4.156, 0.0, 1.039], [2.078, 7.249, 1.039], [4.156, 5.901, 1.039], [2.078, 1.348, 1.039], [8.311, 10.455, 3.117], [8.311, 4.554, 3.117], [4.156, 10.455, 3.117], [4.156, 4.554, 3.117], [6.233, 8.852, 3.117], [6.233, 2.951, 3.117], [2.078, 8.852, 3.117], [2.078, 2.951, 3.117], [8.311, 0.0, 5.194], [6.233, 7.249, 5.194], [8.311, 5.901, 5.194], [6.233, 1.348, 5.194], [4.156, 0.0, 5.194], [2.078, 7.249, 5.194], [4.156, 5.901, 5.194], [2.078, 1.348, 5.194], [-0.005, 4.624, 7.31], [8.285, 10.413, 7.312], [4.156, 4.623, 7.31], [4.175, 10.413, 7.312], [6.231, 3.052, 7.176], [2.075, 3.055, 7.181], [2.074, 8.873, 7.244], [6.23, 8.776, 7.332], [6.227, 1.324, 9.09], [2.071, 1.34, 9.104], [8.308, 11.844, 9.357], [4.145, 11.843, 9.357], [8.255, 5.817, 9.503], [4.199, 5.818, 9.501], [2.074, 7.322, 9.437], [6.228, 7.327, 9.55], [6.224, 2.205, 11.489], [2.068, 2.23, 11.501], [4.289, 8.29, 11.544], [8.145, 8.285, 11.548], [2.066, 6.107, 11.61], [8.261, 4.548, 11.721], [4.186, 4.556, 11.722], [8.312, 11.488, 11.848], [4.135, 11.488, 11.848], [6.22, 4.093, 13.54], [2.068, 12.06, 13.607], [2.068, 4.059, 13.6], [6.22, 12.065, 13.624], [4.143, 2.144, 13.677], [2.065, 8.121, 13.686], [0.04, 6.285, 13.676], [8.301, 2.144, 13.677], [4.092, 6.289, 13.676], [6.221, 8.086, 13.746], [4.184, 9.922, 13.795], [8.258, 9.923, 13.794], [6.221, 6.026, 15.58], [6.221, 2.19, 15.585], [2.068, 2.182, 15.597], [8.304, 4.234, 15.6], [4.14, 4.232, 15.6], [4.142, 11.949, 15.648], [-0.009, 11.947, 15.646], [2.066, 6.035, 15.644], [2.064, 10.131, 15.656], [6.221, 10.126, 15.677], [4.125, 8.061, 15.682], [0.008, 8.062, 15.68], [2.067, 4.027, 17.607], [6.222, 4.032, 17.586], [4.146, 9.936, 17.599], [-0.013, 9.935, 17.597], [2.064, 0.352, 17.611], [6.224, 0.35, 17.608], [4.144, 6.204, 17.613], [-0.012, 6.201, 17.608], [4.148, 2.191, 17.606], [-0.015, 2.191, 17.596], [6.219, 8.061, 17.63], [2.068, 8.07, 17.644], [2.059, 2.182, 19.596], [6.227, 2.184, 19.597], [4.14, 8.08, 19.608], [-0.008, 8.082, 19.588], [2.067, 10.124, 19.598], [6.219, 10.125, 19.589], [4.147, 4.206, 19.605], [8.297, 4.211, 19.599], [2.067, 6.031, 19.604], [6.217, 6.029, 19.594], [4.148, 11.951, 19.597], [8.298, 11.944, 19.594], [2.046, 4.012, 21.577], [6.239, 4.019, 21.588], [4.158, 9.968, 21.6], [-0.027, 9.933, 21.566], [2.053, 0.34, 21.578], [6.236, 0.33, 21.591], [4.163, 6.194, 21.597], [-0.031, 6.234, 21.548], [4.149, 2.174, 21.583], [-0.014, 2.173, 21.625], [6.212, 8.087, 21.557], [2.072, 8.084, 21.572]]}}, {"contact_face": "(010)", "contact_strains_percent": [4.1, 0.5], "area_angstrom2": 98.1, "formula": "Al79As47In24Ti37", "electron_barrier_eV": 0.26, "hole_barrier_eV": 1.1, "interface_energy_J_per_m2": 0.83, "k_mesh": [4, 2, 1], "largest_force_eV_per_angstrom": 0.089, "relaxation_settled": true, "thickest_mixed_layer_angstrom": 0.4, "contact_atoms": 95, "contact_atoms_over_3.6_angstrom_from_the_semiconductors": 64, "structure_from_the_learned_potential": {"lattice_angstrom": [[8.311, 0.0, 0.0], [0.0, 11.803, 0.0], [-0.008, 2.47, 39.661]], "species": ["Al", "Ti", "Ti", "Ti", "Ti", "Ti", "Ti", "Al", "Al", "Al", "Al", "Al", "Al", "Al", "Al", "As", "Al", "As", "Ti", "Ti", "Ti", "Ti", "Ti", "Ti", "As", "As", "As", "In", "In", "As", "As", "In", "In", "Al", "Al", "Al", "Al", "As", "As", "As", "As", "As", "As", "As", "As", "In", "In", "In", "In", "Al", "As", "Al", "As", "Al", "As", "Al", "As", "As", "As", "As", "As", "In", "In", "In", "In", "Al", "As", "Al", "As", "Al", "As", "Al", "As", "As", "As", "As", "As", "In", "In", "In", "In", "Al", "As", "Al", "As", "Al", "As", "Al", "As", "As", "As", "As", "As", "In", "In", "In", "In", "As", "Al", "Al", "As", "Al", "Al", "As", "As", "As", "As", "Ti", "In", "In", "As", "As", "In", "In", "Al", "Ti", "Ti", "Ti", "Ti", "Ti", "Ti", "Al", "Al", "Al", "Al", "Al", "Al", "Al", "Al", "Al", "Al", "Al", "Al", "Ti", "Ti", "Ti", "Ti", "Ti", "Ti", "Al", "Al", "Al", "Al", "Al", "Al", "Al", "Al", "Al", "Al", "Al", "Al", "Ti", "Ti", "Ti", "Ti", "Ti", "Ti", "Al", "Al", "Al", "Al", "Al", "Al", "Al", "Al", "Al", "Al", "Al", "Al", "Ti", "Ti", "Ti", "Ti", "Ti", "Ti", "Al", "Al", "Al", "Al", "Al", "Al", "Al", "Al", "Al", "Al", "Al", "Al"], "cartesian_positions_angstrom": [[6.239, 4.817, -13.898], [4.145, 10.71, -13.95], [0.02, 10.71, -13.949], [4.192, 2.836, -13.94], [8.288, 2.835, -13.942], [8.285, 6.794, -13.921], [4.196, 6.794, -13.92], [6.238, 0.825, -13.852], [6.239, 8.75, -13.81], [2.083, 0.897, -13.802], [2.083, 8.691, -13.786], [2.083, 4.879, -13.78], [2.083, 2.922, -12.087], [2.083, 10.696, -12.109], [6.239, 10.672, -12.017], [6.239, 2.768, -11.985], [2.086, 6.79, -11.878], [6.241, 6.734, -11.909], [8.207, 4.874, -11.798], [4.273, 4.874, -11.797], [4.196, 8.825, -11.73], [8.283, 8.823, -11.728], [4.29, 0.73, -11.704], [8.187, 0.728, -11.704], [2.082, 0.975, -10.537], [8.245, 10.543, -9.652], [4.217, 10.548, -9.654], [2.08, 8.688, -9.614], [6.231, 8.688, -9.523], [-0.011, 4.691, -9.246], [4.183, 4.694, -9.245], [6.24, 3.067, -9.213], [2.086, 3.191, -8.957], [4.161, 11.681, -7.345], [8.31, 11.679, -7.346], [8.318, 5.991, -7.194], [4.159, 5.992, -7.193], [2.083, 7.343, -7.329], [6.238, 7.307, -7.301], [6.238, 1.259, -7.324], [2.082, 1.245, -7.206], [8.311, 10.455, -5.194], [8.311, 4.554, -5.194], [4.156, 10.455, -5.194], [4.156, 4.554, -5.194], [6.233, 8.852, -5.194], [6.233, 2.951, -5.194], [2.078, 8.852, -5.194], [2.078, 2.951, -5.194], [8.311, 0.0, -3.117], [6.233, 7.249, -3.117], [8.311, 5.901, -3.117], [6.233, 1.348, -3.117], [4.156, 0.0, -3.117], [2.078, 7.249, -3.117], [4.156, 5.901, -3.117], [2.078, 1.348, -3.117], [8.311, 10.455, -1.039], [8.311, 4.554, -1.039], [4.156, 10.455, -1.039], [4.156, 4.554, -1.039], [6.233, 8.852, -1.039], [6.233, 2.951, -1.039], [2.078, 8.852, -1.039], [2.078, 2.951, -1.039], [8.311, 0.0, 1.039], [6.233, 7.249, 1.039], [8.311, 5.901, 1.039], [6.233, 1.348, 1.039], [4.156, 0.0, 1.039], [2.078, 7.249, 1.039], [4.156, 5.901, 1.039], [2.078, 1.348, 1.039], [8.311, 10.455, 3.117], [8.311, 4.554, 3.117], [4.156, 10.455, 3.117], [4.156, 4.554, 3.117], [6.233, 8.852, 3.117], [6.233, 2.951, 3.117], [2.078, 8.852, 3.117], [2.078, 2.951, 3.117], [8.311, 0.0, 5.194], [6.233, 7.249, 5.194], [8.311, 5.901, 5.194], [6.233, 1.348, 5.194], [4.156, 0.0, 5.194], [2.078, 7.249, 5.194], [4.156, 5.901, 5.194], [2.078, 1.348, 5.194], [4.172, 10.382, 7.267], [8.291, 10.382, 7.266], [4.152, 4.617, 7.287], [0.0, 4.617, 7.287], [2.075, 8.859, 7.227], [6.23, 3.02, 7.242], [2.074, 3.016, 7.244], [6.231, 8.788, 7.292], [2.074, 1.26, 9.192], [-0.008, 11.747, 9.283], [4.154, 11.747, 9.283], [6.229, 1.27, 9.198], [8.293, 5.95, 9.357], [4.171, 5.947, 9.359], [2.076, 7.396, 9.499], [6.231, 7.349, 9.575], [0.04, 4.377, 11.268], [4.106, 4.371, 11.268], [2.073, 5.847, 11.61], [6.221, 9.06, 11.683], [2.066, 9.106, 11.69], [8.29, 11.064, 11.732], [4.15, 11.065, 11.733], [2.065, 1.703, 11.726], [6.224, 1.67, 11.741], [6.227, 5.564, 11.827], [0.008, 5.369, 13.766], [4.144, 5.368, 13.767], [4.144, 1.214, 13.771], [0.0, 1.214, 13.772], [4.155, 9.322, 13.783], [-0.008, 9.321, 13.783], [6.23, 7.307, 13.946], [2.076, 7.259, 13.953], [2.076, 3.414, 13.996], [6.232, 3.371, 14.028], [2.071, 11.195, 14.089], [6.227, 11.203, 14.091], [2.072, 1.394, 15.805], [6.23, 5.34, 15.813], [2.073, 9.215, 15.816], [6.228, 1.386, 15.816], [2.074, 5.34, 15.823], [6.228, 9.234, 15.835], [4.149, 3.343, 15.941], [0.0, 3.343, 15.942], [8.299, 7.302, 15.971], [4.161, 7.302, 15.972], [-0.003, 11.205, 16.003], [4.148, 11.205, 16.003], [4.152, 9.245, 17.88], [-0.0, 9.245, 17.88], [4.154, 1.391, 17.857], [-0.002, 1.391, 17.856], [4.154, 5.314, 17.85], [-0.001, 5.314, 17.849], [2.073, 7.283, 17.871], [6.229, 7.282, 17.873], [2.073, 11.218, 17.871], [6.228, 11.218, 17.875], [2.074, 3.355, 17.85], [6.229, 3.355, 17.85], [4.153, 7.275, 19.745], [-0.003, 7.275, 19.745], [4.153, 11.226, 19.74], [-0.003, 11.226, 19.74], [4.154, 3.354, 19.737], [-0.003, 3.354, 19.736], [2.075, 9.25, 19.918], [6.23, 9.249, 19.919], [2.074, 1.39, 19.913], [6.23, 1.391, 19.913], [2.075, 5.315, 19.913], [6.23, 5.315, 19.915], [2.075, 7.283, 21.771], [6.23, 7.284, 21.775], [2.075, 11.22, 21.763], [6.23, 11.222, 21.76], [2.074, 3.353, 21.769], [6.23, 3.348, 21.768], [4.149, 9.252, 21.941], [0.0, 9.252, 21.941], [4.144, 1.381, 21.943], [0.005, 1.381, 21.943], [4.148, 5.318, 21.947], [0.001, 5.318, 21.946], [4.15, 11.208, 23.823], [0.005, 11.209, 23.824], [4.148, 3.352, 23.818], [0.008, 3.352, 23.818], [4.144, 7.289, 23.827], [0.012, 7.289, 23.827], [2.075, 9.251, 23.82], [6.23, 9.266, 23.8], [2.074, 1.374, 23.82], [6.23, 1.371, 23.804], [2.075, 5.331, 23.83], [6.23, 5.303, 23.807]]}, "structure_relaxed_in_r2scan": {"lattice_angstrom": [[8.311, 0.0, 0.0], [0.0, 11.803, 0.0], [-0.01, 2.435, 39.715]], "species": ["Al", "Ti", "Ti", "Ti", "Ti", "Ti", "Ti", "Al", "Al", "Al", "Al", "Al", "Al", "Al", "Al", "As", "Al", "As", "Ti", "Ti", "Ti", "Ti", "Ti", "Ti", "As", "As", "As", "In", "In", "As", "As", "In", "In", "Al", "Al", "Al", "Al", "As", "As", "As", "As", "As", "As", "As", "As", "In", "In", "In", "In", "Al", "As", "Al", "As", "Al", "As", "Al", "As", "As", "As", "As", "As", "In", "In", "In", "In", "Al", "As", "Al", "As", "Al", "As", "Al", "As", "As", "As", "As", "As", "In", "In", "In", "In", "Al", "As", "Al", "As", "Al", "As", "Al", "As", "As", "As", "As", "As", "In", "In", "In", "In", "As", "Al", "Al", "As", "Al", "Al", "As", "As", "As", "As", "Ti", "In", "In", "As", "As", "In", "In", "Al", "Ti", "Ti", "Ti", "Ti", "Ti", "Ti", "Al", "Al", "Al", "Al", "Al", "Al", "Al", "Al", "Al", "Al", "Al", "Al", "Ti", "Ti", "Ti", "Ti", "Ti", "Ti", "Al", "Al", "Al", "Al", "Al", "Al", "Al", "Al", "Al", "Al", "Al", "Al", "Ti", "Ti", "Ti", "Ti", "Ti", "Ti", "Al", "Al", "Al", "Al", "Al", "Al", "Al", "Al", "Al", "Al", "Al", "Al", "Ti", "Ti", "Ti", "Ti", "Ti", "Ti", "Al", "Al", "Al", "Al", "Al", "Al", "Al", "Al", "Al", "Al", "Al", "Al"], "cartesian_positions_angstrom": [[6.24, 4.862, -13.954], [4.149, 10.758, -13.994], [0.019, 10.758, -13.994], [4.198, 2.863, -13.972], [8.281, 2.863, -13.972], [8.293, 6.821, -13.957], [4.186, 6.821, -13.957], [6.239, 0.856, -13.884], [6.239, 8.788, -13.846], [2.084, 0.931, -13.852], [2.084, 8.736, -13.793], [2.084, 4.906, -13.77], [2.084, 2.928, -12.093], [2.084, 10.754, -12.119], [6.24, 10.73, -12.07], [6.241, 2.806, -11.986], [2.084, 6.832, -11.892], [6.24, 6.806, -11.952], [8.164, 4.902, -11.869], [4.316, 4.902, -11.869], [4.196, 8.901, -11.756], [8.282, 8.9, -11.757], [4.298, 0.795, -11.726], [8.181, 0.794, -11.727], [2.083, 1.008, -10.504], [8.246, 10.544, -9.606], [4.231, 10.548, -9.607], [2.083, 8.715, -9.61], [6.237, 8.713, -9.527], [-0.032, 4.652, -9.278], [4.198, 4.653, -9.278], [6.238, 3.013, -9.152], [2.084, 3.218, -8.897], [4.155, 11.689, -7.34], [8.318, 11.688, -7.34], [8.314, 5.971, -7.232], [4.16, 5.972, -7.232], [2.081, 7.325, -7.327], [6.237, 7.3, -7.3], [6.237, 1.229, -7.248], [2.081, 1.244, -7.172], [8.311, 10.455, -5.194], [8.311, 4.554, -5.194], [4.156, 10.455, -5.194], [4.156, 4.554, -5.194], [6.233, 8.852, -5.194], [6.233, 2.951, -5.194], [2.078, 8.852, -5.194], [2.078, 2.951, -5.194], [8.311, 0.0, -3.117], [6.233, 7.249, -3.117], [8.311, 5.901, -3.117], [6.233, 1.348, -3.117], [4.156, 0.0, -3.117], [2.078, 7.249, -3.117], [4.156, 5.901, -3.117], [2.078, 1.348, -3.117], [8.311, 10.455, -1.039], [8.311, 4.554, -1.039], [4.156, 10.455, -1.039], [4.156, 4.554, -1.039], [6.233, 8.852, -1.039], [6.233, 2.951, -1.039], [2.078, 8.852, -1.039], [2.078, 2.951, -1.039], [8.311, 0.0, 1.039], [6.233, 7.249, 1.039], [8.311, 5.901, 1.039], [6.233, 1.348, 1.039], [4.156, 0.0, 1.039], [2.078, 7.249, 1.039], [4.156, 5.901, 1.039], [2.078, 1.348, 1.039], [8.311, 10.455, 3.117], [8.311, 4.554, 3.117], [4.156, 10.455, 3.117], [4.156, 4.554, 3.117], [6.233, 8.852, 3.117], [6.233, 2.951, 3.117], [2.078, 8.852, 3.117], [2.078, 2.951, 3.117], [8.311, 0.0, 5.194], [6.233, 7.249, 5.194], [8.311, 5.901, 5.194], [6.233, 1.348, 5.194], [4.156, 0.0, 5.194], [2.078, 7.249, 5.194], [4.156, 5.901, 5.194], [2.078, 1.348, 5.194], [4.169, 10.405, 7.239], [8.294, 10.405, 7.238], [4.152, 4.611, 7.268], [0.0, 4.611, 7.269], [2.076, 8.883, 7.216], [6.232, 3.012, 7.275], [2.076, 3.009, 7.274], [6.231, 8.826, 7.266], [2.076, 1.275, 9.227], [-0.004, 11.755, 9.29], [4.155, 11.755, 9.29], [6.231, 1.278, 9.233], [8.276, 6.01, 9.313], [4.185, 6.011, 9.312], [2.074, 7.411, 9.441], [6.231, 7.411, 9.475], [0.03, 4.473, 11.201], [4.12, 4.476, 11.201], [2.074, 5.916, 11.595], [6.228, 9.01, 11.667], [2.073, 9.061, 11.697], [8.303, 11.002, 11.688], [4.153, 11.002, 11.688], [2.069, 1.73, 11.791], [6.222, 1.719, 11.8], [6.231, 5.454, 11.966], [0.02, 5.343, 13.769], [4.127, 5.343, 13.769], [4.145, 1.139, 13.806], [0.001, 1.14, 13.805], [4.167, 9.319, 13.8], [-0.02, 9.319, 13.8], [6.23, 7.297, 13.978], [2.074, 7.254, 13.975], [2.074, 3.357, 14.029], [6.229, 3.345, 14.028], [2.073, 11.162, 14.099], [6.229, 11.168, 14.092], [2.073, 1.362, 15.823], [6.23, 5.319, 15.806], [2.073, 9.196, 15.828], [6.229, 1.364, 15.824], [2.074, 5.319, 15.822], [6.229, 9.221, 15.839], [4.152, 3.321, 15.97], [-0.004, 3.321, 15.969], [8.296, 7.287, 15.979], [4.162, 7.287, 15.979], [0.002, 11.181, 16.028], [4.144, 11.181, 16.028], [4.153, 9.225, 17.892], [-0.006, 9.225, 17.892], [4.146, 1.377, 17.873], [0.001, 1.377, 17.873], [4.146, 5.306, 17.852], [0.001, 5.305, 17.852], [2.074, 7.263, 17.874], [6.23, 7.268, 17.876], [2.074, 11.212, 17.894], [6.229, 11.211, 17.893], [2.074, 3.341, 17.863], [6.23, 3.339, 17.865], [4.151, 7.262, 19.758], [-0.003, 7.262, 19.758], [4.151, 11.214, 19.756], [-0.003, 11.214, 19.756], [4.154, 3.35, 19.746], [-0.006, 3.35, 19.746], [2.074, 9.242, 19.933], [6.23, 9.241, 19.937], [2.074, 1.38, 19.932], [6.23, 1.378, 19.933], [2.074, 5.301, 19.922], [6.23, 5.301, 19.931], [2.074, 7.276, 21.782], [6.23, 7.277, 21.791], [2.074, 11.208, 21.78], [6.23, 11.212, 21.777], [2.074, 3.349, 21.777], [6.23, 3.343, 21.775], [4.145, 9.248, 21.969], [0.004, 9.248, 21.969], [4.142, 1.364, 21.967], [0.006, 1.364, 21.967], [4.146, 5.317, 21.963], [0.002, 5.317, 21.963], [4.145, 11.2, 23.845], [0.003, 11.201, 23.845], [4.145, 3.352, 23.821], [0.003, 3.352, 23.821], [4.141, 7.283, 23.84], [0.008, 7.283, 23.841], [2.074, 9.242, 23.854], [6.23, 9.264, 23.824], [2.074, 1.374, 23.841], [6.23, 1.375, 23.817], [2.074, 5.327, 23.842], [6.23, 5.299, 23.814]]}}, {"contact_face": "(130)", "contact_strains_percent": [-1.3, -1.4], "area_angstrom2": 98.1, "formula": "Al74As50In25Ti31", "electron_barrier_eV": 0.46, "hole_barrier_eV": 0.9, "interface_energy_J_per_m2": 0.92, "rough_electron_barriers_at_the_semiconductors_upper_and_lower_faces_from_the_field_in_its_middle_eV": [0.39, 0.53], "k_mesh": [4, 2, 1], "largest_force_eV_per_angstrom": 0.111, "relaxation_settled": true, "thickest_mixed_layer_angstrom": 0.6, "contact_atoms": 82, "contact_atoms_over_3.6_angstrom_from_the_semiconductors": 46, "structure_from_the_learned_potential": {"lattice_angstrom": [[8.311, 0.0, 0.0], [0.0, 11.803, 0.0], [0.598, 0.433, 38.175]], "species": ["Al", "Ti", "Al", "Al", "Ti", "Ti", "Ti", "Ti", "Ti", "Al", "Al", "Al", "Al", "Al", "Al", "Al", "Al", "Al", "Ti", "Ti", "Ti", "Ti", "Al", "Ti", "Al", "Al", "Ti", "As", "As", "As", "As", "Al", "Al", "Al", "As", "In", "As", "As", "As", "As", "In", "In", "In", "In", "Al", "Al", "Al", "Al", "As", "As", "As", "As", "As", "As", "As", "As", "In", "In", "In", "In", "Al", "As", "Al", "As", "Al", "As", "Al", "As", "As", "As", "As", "As", "In", "In", "In", "In", "Al", "As", "Al", "As", "Al", "As", "Al", "As", "As", "As", "As", "As", "In", "In", "In", "In", "Al", "As", "Al", "As", "Al", "As", "Al", "As", "As", "As", "As", "As", "In", "In", "In", "In", "Al", "Al", "As", "As", "As", "Al", "Al", "As", "As", "As", "In", "In", "In", "Ti", "In", "As", "As", "As", "Al", "Ti", "Al", "Ti", "Ti", "Ti", "Al", "Ti", "Ti", "Al", "Al", "Al", "Al", "Al", "Al", "Al", "Al", "Al", "Ti", "Ti", "Ti", "Al", "Ti", "Al", "Ti", "Ti", "Al", "Al", "Al", "Al", "Al", "Al", "Al", "Al", "Al", "Al", "Ti", "Ti", "Ti", "Al", "Al", "Al", "Ti", "Ti", "Ti", "Al", "Al", "Al", "Al", "Al", "Al", "Al", "Al", "Al"], "cartesian_positions_angstrom": [[6.446, 11.106, -16.171], [3.75, 11.1, -16.243], [6.436, 3.25, -16.132], [6.44, 7.17, -16.115], [3.741, 3.25, -16.192], [3.742, 7.181, -16.168], [0.816, 11.111, -15.988], [0.821, 3.234, -15.987], [0.819, 7.177, -15.981], [2.274, 1.241, -14.822], [2.28, 9.181, -14.797], [4.936, 1.247, -14.79], [2.275, 5.21, -14.765], [7.761, 1.291, -14.726], [4.96, 9.162, -14.733], [7.776, 9.133, -14.713], [7.758, 5.2, -14.682], [4.952, 5.216, -14.638], [6.402, 11.117, -13.483], [6.342, 3.224, -13.389], [6.394, 7.156, -13.343], [3.447, 3.122, -13.243], [0.729, 11.166, -13.207], [3.486, 7.304, -13.197], [0.707, 3.185, -13.155], [0.722, 7.172, -13.157], [3.444, 11.144, -13.026], [5.075, 1.243, -12.264], [2.309, 5.248, -12.133], [5.149, 9.169, -12.087], [1.992, 9.097, -11.928], [4.966, 5.182, -11.847], [7.702, 9.257, -11.868], [7.72, 5.166, -11.731], [2.001, 1.39, -11.756], [7.633, 0.766, -11.085], [4.055, 10.845, -9.396], [4.434, 4.425, -9.423], [0.112, 4.548, -9.379], [8.191, 10.476, -9.297], [2.246, 2.938, -9.44], [6.483, 2.764, -9.342], [2.134, 9.124, -9.18], [5.941, 9.106, -9.141], [4.217, 5.814, -7.339], [0.048, 5.897, -7.317], [8.254, 11.816, -7.213], [4.082, 11.843, -7.203], [2.144, 7.233, -7.353], [6.243, 7.234, -7.338], [2.015, 1.383, -7.311], [6.192, 1.314, -7.194], [8.311, 10.455, -5.194], [8.311, 4.554, -5.194], [4.156, 10.455, -5.194], [4.156, 4.554, -5.194], [6.233, 8.852, -5.194], [6.233, 2.951, -5.194], [2.078, 8.852, -5.194], [2.078, 2.951, -5.194], [8.311, 0.0, -3.117], [6.233, 7.249, -3.117], [8.311, 5.901, -3.117], [6.233, 1.348, -3.117], [4.156, 0.0, -3.117], [2.078, 7.249, -3.117], [4.156, 5.901, -3.117], [2.078, 1.348, -3.117], [8.311, 10.455, -1.039], [8.311, 4.554, -1.039], [4.156, 10.455, -1.039], [4.156, 4.554, -1.039], [6.233, 8.852, -1.039], [6.233, 2.951, -1.039], [2.078, 8.852, -1.039], [2.078, 2.951, -1.039], [8.311, 0.0, 1.039], [6.233, 7.249, 1.039], [8.311, 5.901, 1.039], [6.233, 1.348, 1.039], [4.156, 0.0, 1.039], [2.078, 7.249, 1.039], [4.156, 5.901, 1.039], [2.078, 1.348, 1.039], [8.311, 10.455, 3.117], [8.311, 4.554, 3.117], [4.156, 10.455, 3.117], [4.156, 4.554, 3.117], [6.233, 8.852, 3.117], [6.233, 2.951, 3.117], [2.078, 8.852, 3.117], [2.078, 2.951, 3.117], [8.311, 0.0, 5.194], [6.233, 7.249, 5.194], [8.311, 5.901, 5.194], [6.233, 1.348, 5.194], [4.156, 0.0, 5.194], [2.078, 7.249, 5.194], [4.156, 5.901, 5.194], [2.078, 1.348, 5.194], [4.173, 10.342, 7.15], [0.006, 10.461, 7.277], [4.145, 4.601, 7.335], [-0.008, 4.601, 7.358], [2.043, 8.859, 7.206], [6.23, 3.006, 7.268], [2.076, 2.998, 7.272], [6.275, 8.815, 7.276], [4.191, 11.794, 9.064], [0.088, 11.855, 9.313], [6.276, 1.287, 9.249], [2.193, 1.367, 9.32], [2.002, 7.354, 9.312], [3.972, 5.925, 9.446], [-0.01, 5.979, 9.456], [6.139, 7.241, 9.514], [4.014, 10.682, 11.244], [0.088, 10.509, 11.377], [2.149, 8.797, 11.516], [6.129, 9.071, 11.59], [6.0, 2.05, 11.741], [5.9, 5.84, 11.795], [3.033, 1.935, 11.843], [0.187, 5.665, 12.127], [3.422, 5.597, 12.21], [0.414, 1.946, 12.429], [7.236, 11.631, 13.391], [4.568, 11.613, 13.496], [7.225, 3.883, 13.519], [1.652, 11.526, 13.555], [4.576, 3.714, 13.579], [4.56, 7.554, 13.586], [7.27, 7.461, 13.593], [1.706, 3.91, 13.641], [1.717, 7.336, 13.79], [3.106, 9.556, 14.86], [0.33, 9.53, 14.869], [3.105, 1.733, 14.916], [5.799, 9.594, 14.973], [0.317, 1.75, 14.979], [5.805, 1.737, 15.039], [5.825, 5.652, 15.06], [3.163, 5.62, 15.122], [0.317, 5.621, 15.18], [7.282, 11.534, 16.217], [7.271, 3.668, 16.327], [7.284, 7.629, 16.32], [1.653, 11.54, 16.334], [4.349, 11.541, 16.458], [1.654, 3.645, 16.435], [4.348, 7.616, 16.498], [4.348, 3.676, 16.526], [1.657, 7.632, 16.467], [5.821, 9.585, 17.731], [5.819, 1.694, 17.75], [5.818, 5.652, 17.784], [3.0, 9.587, 17.799], [2.993, 1.695, 17.795], [2.993, 5.644, 17.877], [0.186, 9.592, 17.832], [0.175, 1.69, 17.856], [0.18, 5.64, 17.911], [1.649, 11.54, 19.109], [1.649, 3.655, 19.164], [1.653, 7.628, 19.171], [4.343, 11.54, 19.199], [4.338, 3.673, 19.243], [4.342, 7.618, 19.242], [7.035, 11.534, 19.288], [7.028, 3.674, 19.315], [7.034, 7.618, 19.311], [0.199, 9.577, 20.598], [0.196, 1.702, 20.597], [0.193, 5.644, 20.629], [5.691, 9.573, 20.614], [5.687, 1.704, 20.599], [5.686, 5.65, 20.651], [2.868, 9.587, 20.684], [2.867, 1.692, 20.678], [2.866, 5.645, 20.701]]}, "structure_relaxed_in_r2scan": {"lattice_angstrom": [[8.311, 0.0, 0.0], [0.0, 11.803, 0.0], [0.619, 0.409, 38.202]], "species": ["Al", "Ti", "Al", "Al", "Ti", "Ti", "Ti", "Ti", "Ti", "Al", "Al", "Al", "Al", "Al", "Al", "Al", "Al", "Al", "Ti", "Ti", "Ti", "Ti", "Al", "Ti", "Al", "Al", "Ti", "As", "As", "As", "As", "Al", "Al", "Al", "As", "In", "As", "As", "As", "As", "In", "In", "In", "In", "Al", "Al", "Al", "Al", "As", "As", "As", "As", "As", "As", "As", "As", "In", "In", "In", "In", "Al", "As", "Al", "As", "Al", "As", "Al", "As", "As", "As", "As", "As", "In", "In", "In", "In", "Al", "As", "Al", "As", "Al", "As", "Al", "As", "As", "As", "As", "As", "In", "In", "In", "In", "Al", "As", "Al", "As", "Al", "As", "Al", "As", "As", "As", "As", "As", "In", "In", "In", "In", "Al", "Al", "As", "As", "As", "Al", "Al", "As", "As", "As", "In", "In", "In", "Ti", "In", "As", "As", "As", "Al", "Ti", "Al", "Ti", "Ti", "Ti", "Al", "Ti", "Ti", "Al", "Al", "Al", "Al", "Al", "Al", "Al", "Al", "Al", "Ti", "Ti", "Ti", "Al", "Ti", "Al", "Ti", "Ti", "Al", "Al", "Al", "Al", "Al", "Al", "Al", "Al", "Al", "Al", "Ti", "Ti", "Ti", "Al", "Al", "Al", "Ti", "Ti", "Ti", "Al", "Al", "Al", "Al", "Al", "Al", "Al", "Al", "Al"], "cartesian_positions_angstrom": [[6.437, 11.119, -16.178], [3.745, 11.109, -16.272], [6.428, 3.266, -16.145], [6.433, 7.178, -16.122], [3.75, 3.262, -16.201], [3.75, 7.201, -16.176], [0.811, 11.117, -16.021], [0.822, 3.26, -15.986], [0.816, 7.189, -16.001], [2.276, 1.249, -14.844], [2.277, 9.199, -14.81], [4.928, 1.253, -14.802], [2.292, 5.222, -14.743], [7.776, 1.304, -14.74], [4.956, 9.184, -14.729], [7.787, 9.152, -14.716], [7.772, 5.214, -14.68], [4.94, 5.234, -14.614], [6.4, 11.154, -13.502], [6.351, 3.253, -13.416], [6.413, 7.145, -13.355], [3.42, 3.08, -13.204], [0.736, 11.176, -13.236], [3.473, 7.373, -13.139], [0.701, 3.188, -13.161], [0.729, 7.184, -13.162], [3.422, 11.177, -13.066], [5.074, 1.261, -12.32], [2.36, 5.271, -12.132], [5.14, 9.198, -12.14], [1.947, 9.144, -11.944], [4.957, 5.194, -11.835], [7.692, 9.248, -11.927], [7.691, 5.175, -11.746], [1.948, 1.405, -11.712], [7.621, 0.75, -11.076], [4.062, 10.834, -9.403], [4.455, 4.424, -9.41], [0.112, 4.571, -9.397], [8.2, 10.423, -9.296], [2.244, 2.978, -9.447], [6.511, 2.74, -9.365], [2.15, 9.105, -9.17], [5.944, 9.136, -9.037], [4.226, 5.801, -7.346], [0.063, 5.89, -7.328], [8.243, 11.814, -7.222], [4.086, 11.846, -7.206], [2.16, 7.223, -7.338], [6.253, 7.217, -7.312], [2.01, 1.386, -7.315], [6.189, 1.323, -7.185], [8.311, 10.455, -5.194], [8.311, 4.554, -5.194], [4.156, 10.455, -5.194], [4.156, 4.554, -5.194], [6.233, 8.852, -5.194], [6.233, 2.951, -5.194], [2.078, 8.852, -5.194], [2.078, 2.951, -5.194], [8.311, 0.0, -3.117], [6.233, 7.249, -3.117], [8.311, 5.901, -3.117], [6.233, 1.348, -3.117], [4.156, 0.0, -3.117], [2.078, 7.249, -3.117], [4.156, 5.901, -3.117], [2.078, 1.348, -3.117], [8.311, 10.455, -1.039], [8.311, 4.554, -1.039], [4.156, 10.455, -1.039], [4.156, 4.554, -1.039], [6.233, 8.852, -1.039], [6.233, 2.951, -1.039], [2.078, 8.852, -1.039], [2.078, 2.951, -1.039], [8.311, 0.0, 1.039], [6.233, 7.249, 1.039], [8.311, 5.901, 1.039], [6.233, 1.348, 1.039], [4.156, 0.0, 1.039], [2.078, 7.249, 1.039], [4.156, 5.901, 1.039], [2.078, 1.348, 1.039], [8.311, 10.455, 3.117], [8.311, 4.554, 3.117], [4.156, 10.455, 3.117], [4.156, 4.554, 3.117], [6.233, 8.852, 3.117], [6.233, 2.951, 3.117], [2.078, 8.852, 3.117], [2.078, 2.951, 3.117], [8.311, 0.0, 5.194], [6.233, 7.249, 5.194], [8.311, 5.901, 5.194], [6.233, 1.348, 5.194], [4.156, 0.0, 5.194], [2.078, 7.249, 5.194], [4.156, 5.901, 5.194], [2.078, 1.348, 5.194], [4.163, 10.35, 7.151], [-0.0, 10.462, 7.269], [4.138, 4.612, 7.339], [-0.024, 4.624, 7.355], [2.038, 8.859, 7.222], [6.222, 3.017, 7.264], [2.061, 3.024, 7.26], [6.263, 8.823, 7.279], [4.17, 11.832, 9.054], [0.084, 11.855, 9.321], [6.273, 1.298, 9.222], [2.172, 1.408, 9.299], [1.984, 7.349, 9.316], [3.964, 5.93, 9.474], [-0.061, 6.006, 9.472], [6.098, 7.278, 9.493], [3.925, 10.744, 11.223], [0.018, 10.466, 11.346], [2.148, 8.798, 11.531], [6.051, 9.068, 11.629], [5.997, 2.157, 11.668], [5.866, 5.786, 11.804], [3.061, 1.988, 11.803], [0.122, 5.662, 12.098], [3.399, 5.58, 12.266], [0.441, 1.946, 12.354], [7.277, 11.628, 13.375], [4.586, 11.551, 13.511], [7.269, 3.856, 13.518], [1.682, 11.501, 13.559], [4.61, 3.689, 13.565], [4.597, 7.528, 13.632], [7.298, 7.462, 13.59], [1.698, 3.927, 13.634], [1.716, 7.31, 13.778], [3.123, 9.527, 14.859], [0.34, 9.515, 14.87], [3.132, 1.719, 14.886], [5.819, 9.569, 14.987], [0.348, 1.732, 14.934], [5.821, 1.724, 15.018], [5.842, 5.623, 15.068], [3.168, 5.602, 15.112], [0.324, 5.612, 15.177], [7.288, 11.53, 16.2], [7.278, 3.644, 16.312], [7.281, 7.616, 16.323], [1.67, 11.52, 16.33], [4.357, 11.529, 16.455], [1.665, 3.631, 16.431], [4.347, 7.598, 16.499], [4.346, 3.658, 16.521], [1.665, 7.616, 16.463], [5.832, 9.573, 17.746], [5.835, 1.682, 17.75], [5.828, 5.634, 17.788], [3.007, 9.575, 17.802], [3.004, 1.682, 17.794], [3.002, 5.627, 17.878], [0.195, 9.584, 17.844], [0.189, 1.677, 17.856], [0.182, 5.623, 17.917], [1.663, 11.536, 19.118], [1.66, 3.64, 19.164], [1.659, 7.612, 19.17], [4.355, 11.526, 19.2], [4.35, 3.663, 19.25], [4.353, 7.605, 19.248], [7.049, 11.527, 19.319], [7.038, 3.666, 19.33], [7.046, 7.6, 19.33], [0.211, 9.565, 20.606], [0.212, 1.697, 20.605], [0.208, 5.632, 20.634], [5.701, 9.562, 20.623], [5.7, 1.692, 20.604], [5.7, 5.638, 20.665], [2.883, 9.569, 20.694], [2.885, 1.688, 20.688], [2.88, 5.632, 20.724]]}}, {"contact_face": "(010)", "contact_strains_percent": [6.2, -1.4], "area_angstrom2": 98.1, "formula": "Al81As47In24Ti37", "electron_barrier_eV": 0.54, "hole_barrier_eV": 0.82, "interface_energy_J_per_m2": 0.74, "rough_electron_barriers_at_the_semiconductors_upper_and_lower_faces_from_the_field_in_its_middle_eV": [0.42, 0.65], "depth_of_the_deepest_atom_whose_bonding_differs_from_the_bulks_angstrom": 4.1, "k_mesh": [4, 2, 1], "largest_force_eV_per_angstrom": 0.107, "relaxation_settled": true, "thickest_mixed_layer_angstrom": 0.9, "contact_atoms": 97, "contact_atoms_over_3.6_angstrom_from_the_semiconductors": 66, "structure_from_the_learned_potential": {"lattice_angstrom": [[8.311, 0.0, 0.0], [0.0, 11.803, 0.0], [-1.858, 1.327, 39.661]], "species": ["Ti", "Ti", "Ti", "Ti", "Ti", "Ti", "Al", "Al", "Al", "Al", "Al", "Al", "Al", "Al", "Al", "Al", "Al", "Al", "Ti", "Ti", "Ti", "Ti", "Ti", "Ti", "As", "As", "As", "As", "Al", "As", "As", "In", "In", "In", "In", "Al", "Al", "Al", "Al", "As", "As", "As", "As", "As", "As", "As", "As", "In", "In", "In", "In", "Al", "As", "Al", "As", "Al", "As", "Al", "As", "As", "As", "As", "As", "In", "In", "In", "In", "Al", "As", "Al", "As", "Al", "As", "Al", "As", "As", "As", "As", "As", "In", "In", "In", "In", "Al", "As", "Al", "As", "Al", "As", "Al", "As", "As", "As", "As", "As", "In", "In", "In", "In", "Al", "Al", "As", "Al", "As", "As", "Al", "As", "In", "As", "As", "In", "In", "Ti", "In", "As", "As", "As", "Ti", "Ti", "Ti", "Ti", "Ti", "Ti", "Al", "Al", "Al", "Al", "Al", "Al", "Al", "Al", "Al", "Al", "Al", "Al", "Ti", "Ti", "Ti", "Ti", "Ti", "Ti", "Al", "Al", "Al", "Al", "Al", "Al", "Al", "Al", "Al", "Al", "Al", "Al", "Ti", "Ti", "Ti", "Ti", "Ti", "Ti", "Al", "Al", "Al", "Al", "Al", "Al", "Al", "Al", "Al", "Al", "Al", "Al", "Ti", "Ti", "Ti", "Ti", "Ti", "Ti", "Al", "Al", "Al", "Al", "Al", "Al", "Al", "Al", "Al", "Al", "Al", "Al"], "cartesian_positions_angstrom": [[2.089, 0.575, -13.96], [2.089, 4.51, -13.896], [6.245, 4.486, -13.884], [6.245, 0.558, -13.906], [2.09, 8.375, -13.9], [6.246, 8.406, -13.864], [0.0, 2.501, -13.796], [4.173, 2.501, -13.796], [0.005, 6.49, -13.737], [4.17, 6.49, -13.737], [-0.0, 10.37, -13.739], [4.174, 10.37, -13.739], [2.087, 10.385, -12.083], [2.084, 2.534, -12.016], [6.24, 2.468, -11.946], [6.242, 10.448, -11.965], [6.242, 6.447, -11.882], [2.087, 6.463, -11.878], [0.016, 4.481, -11.794], [4.161, 4.479, -11.794], [4.076, 0.463, -11.691], [0.098, 0.463, -11.693], [4.16, 8.533, -11.574], [0.018, 8.532, -11.575], [0.02, 2.534, -10.202], [4.146, 2.533, -10.2], [0.013, 6.347, -10.127], [4.164, 6.346, -10.127], [2.084, 0.576, -9.77], [4.164, 10.641, -9.604], [8.317, 10.639, -9.605], [2.086, 8.68, -9.47], [6.24, 8.573, -9.487], [2.078, 3.926, -8.683], [6.237, 3.791, -8.636], [8.312, 5.907, -7.393], [4.167, 5.908, -7.392], [4.232, 11.743, -7.259], [8.238, 11.742, -7.261], [2.08, 1.203, -7.36], [6.236, 1.355, -7.317], [2.085, 7.298, -7.246], [6.241, 7.282, -7.222], [8.311, 10.455, -5.194], [8.311, 4.554, -5.194], [4.156, 10.455, -5.194], [4.156, 4.554, -5.194], [6.233, 8.852, -5.194], [6.233, 2.951, -5.194], [2.078, 8.852, -5.194], [2.078, 2.951, -5.194], [8.311, 0.0, -3.117], [6.233, 7.249, -3.117], [8.311, 5.901, -3.117], [6.233, 1.348, -3.117], [4.156, 0.0, -3.117], [2.078, 7.249, -3.117], [4.156, 5.901, -3.117], [2.078, 1.348, -3.117], [8.311, 10.455, -1.039], [8.311, 4.554, -1.039], [4.156, 10.455, -1.039], [4.156, 4.554, -1.039], [6.233, 8.852, -1.039], [6.233, 2.951, -1.039], [2.078, 8.852, -1.039], [2.078, 2.951, -1.039], [8.311, 0.0, 1.039], [6.233, 7.249, 1.039], [8.311, 5.901, 1.039], [6.233, 1.348, 1.039], [4.156, 0.0, 1.039], [2.078, 7.249, 1.039], [4.156, 5.901, 1.039], [2.078, 1.348, 1.039], [8.311, 10.455, 3.117], [8.311, 4.554, 3.117], [4.156, 10.455, 3.117], [4.156, 4.554, 3.117], [6.233, 8.852, 3.117], [6.233, 2.951, 3.117], [2.078, 8.852, 3.117], [2.078, 2.951, 3.117], [8.311, 0.0, 5.194], [6.233, 7.249, 5.194], [8.311, 5.901, 5.194], [6.233, 1.348, 5.194], [4.156, 0.0, 5.194], [2.078, 7.249, 5.194], [4.156, 5.901, 5.194], [2.078, 1.348, 5.194], [4.137, 4.529, 7.229], [4.149, 10.437, 7.317], [8.305, 4.615, 7.315], [0.016, 10.436, 7.313], [2.035, 3.002, 7.197], [6.246, 3.02, 7.179], [6.234, 8.855, 7.276], [2.085, 8.805, 7.311], [4.17, 5.838, 9.276], [8.212, 11.885, 9.316], [6.195, 1.452, 9.228], [4.223, 11.801, 9.393], [2.102, 1.356, 9.319], [6.234, 7.197, 9.345], [0.04, 5.88, 9.464], [2.129, 7.224, 9.425], [2.438, 9.122, 11.321], [4.316, 4.715, 11.482], [0.013, 4.485, 11.518], [6.273, 2.704, 11.524], [2.23, 3.048, 11.532], [2.08, 11.945, 11.552], [5.439, 8.304, 11.555], [7.951, 11.595, 11.83], [4.533, 11.716, 12.098], [0.146, 7.798, 12.436], [0.315, 1.803, 13.597], [0.417, 9.967, 13.654], [4.254, 9.666, 13.699], [4.339, 1.98, 13.711], [0.198, 5.706, 13.788], [4.361, 5.783, 13.827], [6.42, 11.723, 14.001], [2.288, 7.734, 14.018], [6.457, 7.812, 14.092], [6.428, 3.81, 14.136], [2.369, 11.793, 14.188], [2.308, 3.826, 14.248], [0.225, 11.747, 15.807], [0.203, 3.777, 15.823], [0.226, 7.825, 15.809], [4.369, 7.802, 15.824], [4.407, 11.72, 15.842], [4.393, 3.827, 15.857], [6.459, 9.787, 15.989], [6.466, 5.824, 15.996], [6.447, 1.833, 16.026], [2.306, 9.749, 16.02], [2.287, 5.832, 16.026], [2.326, 1.862, 16.114], [2.308, 11.702, 17.92], [2.31, 7.785, 17.897], [2.306, 3.853, 17.914], [6.47, 11.709, 17.901], [6.452, 7.795, 17.876], [6.462, 3.84, 17.892], [0.222, 1.876, 17.923], [0.225, 9.752, 17.894], [0.221, 5.817, 17.884], [4.393, 1.878, 17.934], [4.386, 9.747, 17.899], [4.385, 5.82, 17.893], [2.306, 1.876, 19.778], [2.306, 9.742, 19.764], [2.306, 5.817, 19.76], [6.466, 1.873, 19.769], [6.464, 9.745, 19.76], [6.462, 5.818, 19.752], [0.228, 11.705, 19.983], [0.226, 7.785, 19.967], [0.227, 3.852, 19.979], [4.385, 11.704, 19.983], [4.385, 7.786, 19.971], [4.385, 3.852, 19.982], [2.308, 11.703, 21.79], [2.307, 7.785, 21.789], [2.306, 3.852, 21.788], [6.462, 11.704, 21.789], [6.461, 7.785, 21.788], [6.462, 3.851, 21.785], [0.231, 1.868, 22.001], [0.23, 9.743, 22.004], [0.228, 5.826, 21.997], [4.386, 1.868, 22.0], [4.387, 9.745, 22.008], [4.387, 5.824, 22.0], [0.231, 11.698, 23.874], [0.231, 7.783, 23.866], [0.231, 3.86, 23.848], [4.387, 11.706, 23.883], [4.386, 7.786, 23.882], [4.386, 3.845, 23.856], [6.46, 1.872, 23.851], [6.461, 9.747, 23.872], [6.461, 5.822, 23.867], [2.312, 1.872, 23.852], [2.313, 9.747, 23.872], [2.311, 5.821, 23.866]]}, "structure_relaxed_in_r2scan": {"lattice_angstrom": [[8.311, 0.0, 0.0], [0.0, 11.803, 0.0], [-1.845, 1.277, 39.81]], "species": ["Ti", "Ti", "Ti", "Ti", "Ti", "Ti", "Al", "Al", "Al", "Al", "Al", "Al", "Al", "Al", "Al", "Al", "Al", "Al", "Ti", "Ti", "Ti", "Ti", "Ti", "Ti", "As", "As", "As", "As", "Al", "As", "As", "In", "In", "In", "In", "Al", "Al", "Al", "Al", "As", "As", "As", "As", "As", "As", "As", "As", "In", "In", "In", "In", "Al", "As", "Al", "As", "Al", "As", "Al", "As", "As", "As", "As", "As", "In", "In", "In", "In", "Al", "As", "Al", "As", "Al", "As", "Al", "As", "As", "As", "As", "As", "In", "In", "In", "In", "Al", "As", "Al", "As", "Al", "As", "Al", "As", "As", "As", "As", "As", "In", "In", "In", "In", "Al", "Al", "As", "Al", "As", "As", "Al", "As", "In", "As", "As", "In", "In", "Ti", "In", "As", "As", "As", "Ti", "Ti", "Ti", "Ti", "Ti", "Ti", "Al", "Al", "Al", "Al", "Al", "Al", "Al", "Al", "Al", "Al", "Al", "Al", "Ti", "Ti", "Ti", "Ti", "Ti", "Ti", "Al", "Al", "Al", "Al", "Al", "Al", "Al", "Al", "Al", "Al", "Al", "Al", "Ti", "Ti", "Ti", "Ti", "Ti", "Ti", "Al", "Al", "Al", "Al", "Al", "Al", "Al", "Al", "Al", "Al", "Al", "Al", "Ti", "Ti", "Ti", "Ti", "Ti", "Ti", "Al", "Al", "Al", "Al", "Al", "Al", "Al", "Al", "Al", "Al", "Al", "Al"], "cartesian_positions_angstrom": [[2.086, 0.6, -14.09], [2.086, 4.546, -13.994], [6.243, 4.514, -13.982], [6.243, 0.593, -14.043], [2.088, 8.442, -14.066], [6.241, 8.481, -14.027], [0.006, 2.51, -13.881], [4.168, 2.509, -13.881], [0.002, 6.568, -13.832], [4.172, 6.568, -13.833], [0.015, 10.414, -13.856], [4.158, 10.415, -13.856], [2.086, 10.388, -12.18], [2.086, 2.53, -12.08], [6.242, 2.468, -12.03], [6.241, 10.494, -12.124], [6.242, 6.543, -11.991], [2.087, 6.558, -11.989], [0.001, 4.541, -11.89], [4.172, 4.541, -11.892], [4.01, 0.407, -11.7], [0.162, 0.407, -11.7], [4.176, 8.67, -11.597], [-0.005, 8.671, -11.594], [0.028, 2.587, -10.318], [4.143, 2.589, -10.318], [0.014, 6.422, -10.266], [4.156, 6.42, -10.265], [2.086, 0.488, -9.772], [4.171, 10.676, -9.542], [8.313, 10.674, -9.541], [2.087, 8.81, -9.417], [6.24, 8.648, -9.47], [2.084, 3.948, -8.563], [6.237, 3.883, -8.595], [8.324, 5.847, -7.416], [4.152, 5.847, -7.416], [4.239, 11.786, -7.246], [8.235, 11.785, -7.246], [2.082, 1.243, -7.362], [6.237, 1.401, -7.34], [2.082, 7.283, -7.264], [6.238, 7.252, -7.244], [8.311, 10.455, -5.194], [8.311, 4.554, -5.194], [4.156, 10.455, -5.194], [4.156, 4.554, -5.194], [6.233, 8.852, -5.194], [6.233, 2.951, -5.194], [2.078, 8.852, -5.194], [2.078, 2.951, -5.194], [8.311, 0.0, -3.117], [6.233, 7.249, -3.117], [8.311, 5.901, -3.117], [6.233, 1.348, -3.117], [4.156, 0.0, -3.117], [2.078, 7.249, -3.117], [4.156, 5.901, -3.117], [2.078, 1.348, -3.117], [8.311, 10.455, -1.039], [8.311, 4.554, -1.039], [4.156, 10.455, -1.039], [4.156, 4.554, -1.039], [6.233, 8.852, -1.039], [6.233, 2.951, -1.039], [2.078, 8.852, -1.039], [2.078, 2.951, -1.039], [8.311, 0.0, 1.039], [6.233, 7.249, 1.039], [8.311, 5.901, 1.039], [6.233, 1.348, 1.039], [4.156, 0.0, 1.039], [2.078, 7.249, 1.039], [4.156, 5.901, 1.039], [2.078, 1.348, 1.039], [8.311, 10.455, 3.117], [8.311, 4.554, 3.117], [4.156, 10.455, 3.117], [4.156, 4.554, 3.117], [6.233, 8.852, 3.117], [6.233, 2.951, 3.117], [2.078, 8.852, 3.117], [2.078, 2.951, 3.117], [8.311, 0.0, 5.194], [6.233, 7.249, 5.194], [8.311, 5.901, 5.194], [6.233, 1.348, 5.194], [4.156, 0.0, 5.194], [2.078, 7.249, 5.194], [4.156, 5.901, 5.194], [2.078, 1.348, 5.194], [4.143, 4.516, 7.198], [4.122, 10.439, 7.282], [8.27, 4.598, 7.29], [0.004, 10.47, 7.326], [2.026, 3.026, 7.187], [6.227, 2.962, 7.243], [6.223, 8.881, 7.281], [2.058, 8.82, 7.296], [4.162, 5.879, 9.21], [8.202, 11.919, 9.359], [6.092, 1.348, 9.269], [4.049, 11.694, 9.427], [2.059, 1.442, 9.32], [6.217, 7.229, 9.336], [0.013, 5.907, 9.414], [2.11, 7.248, 9.392], [2.504, 9.224, 11.184], [4.313, 4.762, 11.392], [-0.047, 4.484, 11.431], [6.205, 2.774, 11.478], [2.229, 3.119, 11.547], [2.124, 11.974, 11.528], [5.263, 8.098, 11.618], [8.007, 11.649, 11.892], [4.521, 11.752, 12.25], [0.214, 7.78, 12.413], [0.372, 1.892, 13.61], [0.472, 9.949, 13.629], [4.247, 9.613, 13.686], [4.332, 2.088, 13.7], [0.226, 5.637, 13.727], [4.439, 5.74, 13.824], [6.428, 11.721, 14.003], [2.297, 7.697, 14.0], [6.529, 7.79, 14.064], [6.482, 3.76, 14.163], [2.412, 11.795, 14.161], [2.321, 3.848, 14.272], [0.252, 11.737, 15.808], [0.233, 3.776, 15.839], [0.259, 7.803, 15.812], [4.405, 7.772, 15.817], [4.429, 11.718, 15.84], [4.424, 3.825, 15.875], [6.477, 9.759, 15.989], [6.5, 5.817, 16.016], [6.458, 1.825, 16.063], [2.336, 9.74, 16.003], [2.303, 5.836, 16.059], [2.37, 1.867, 16.116], [2.327, 11.699, 17.918], [2.329, 7.786, 17.914], [2.326, 3.846, 17.934], [6.491, 11.695, 17.903], [6.478, 7.789, 17.891], [6.482, 3.834, 17.918], [0.247, 1.86, 17.931], [0.248, 9.749, 17.894], [0.241, 5.813, 17.909], [4.414, 1.862, 17.955], [4.407, 9.744, 17.909], [4.411, 5.815, 17.913], [2.318, 1.867, 19.804], [2.321, 9.744, 19.784], [2.325, 5.814, 19.789], [6.487, 1.86, 19.794], [6.488, 9.748, 19.78], [6.481, 5.816, 19.781], [0.247, 11.698, 19.984], [0.244, 7.776, 19.979], [0.243, 3.848, 19.992], [4.403, 11.697, 19.996], [4.404, 7.781, 19.983], [4.404, 3.848, 19.997], [2.321, 11.697, 21.817], [2.323, 7.777, 21.828], [2.323, 3.852, 21.832], [6.479, 11.698, 21.817], [6.477, 7.777, 21.825], [6.477, 3.849, 21.826], [0.244, 1.88, 22.014], [0.242, 9.73, 22.016], [0.24, 5.813, 22.032], [4.399, 1.873, 22.017], [4.4, 9.738, 22.026], [4.401, 5.814, 22.036], [0.242, 11.697, 23.872], [0.242, 7.778, 23.899], [0.243, 3.85, 23.892], [4.398, 11.709, 23.888], [4.398, 7.786, 23.915], [4.397, 3.831, 23.9], [6.475, 1.866, 23.872], [6.471, 9.741, 23.882], [6.471, 5.813, 23.912], [2.321, 1.867, 23.872], [2.324, 9.74, 23.881], [2.326, 5.813, 23.914]]}}], "notes_on_the_results": {"notes": ["at electron barriers under 0.08 eV the Fermi level is inside r²SCAN's own conduction band, whose electrons may hold the barrier up", "the search could add or remove atoms at the chemical potentials given, as if from a reservoir, and the interface energy includes what that gained; had the two crystals been their only source, with pure elements left over or the alloy's proportions shifted, the same cells would give 0.94 J/m², or less if those elements reacted in turn"]}, "run_times": ["structure search with the learned potential PET-MAD, 6 runs (180 to 189 atoms): 601 to 948 s each on 16 vCPUs (AMD EPYC, Intel Xeon).", "r²SCAN relaxation in our DFT code, 4 runs (180 to 189 atoms): 199 to 602 s each on 16 vCPUs (AMD EPYC).", "r²SCAN single point in our DFT code (188 atoms): 167 s on 60 vCPUs (AMD EPYC).", "r²SCAN single point in our DFT code, 3 runs (180 to 189 atoms): 186 to 449 s each on 16 vCPUs (AMD EPYC, Intel Xeon)."]}